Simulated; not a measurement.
{"formula": "Mg15Cr", "space_group": "P-6m2", "property": "vacancy", "of": {"defect": "Mg vacancy", "site": ["Mg", "2h", "1/3", "2/3", 0.2482], "charge": 0}, "method": {"name": "r²SCAN supercell, relaxed in a fixed cell", "program": "dft", "known_error": "In 25 pure metals the vacancy's energy was 0.3 eV from the measured one on average and up to 1.1 eV off; no alloy or metallic compound was checked, and of magnetic compounds only two oxides, whose O vacancies were 0.3 and 0.9 eV too high."}, "notes": ["It is in an antiferromagnetic supercell of 64 atoms that repeats every 12.0 Å.", "An element's sites are numbered in the order in which the structure lists them.", "The remaining notes are on the crystal's structure and ground state.", "r²SCAN puts the magnetic metals Cr, Fe and Co too low in energy beside many of their compounds, so one that has been made can seem unstable, most of all where that element is among its competing phases.", "r²SCAN can give a metal moments that are too large, or that the real one lacks, and can choose the wrong order."], "caution": "Some of these results are doubtful; see the notes after them.", "structure": {"cell": {"a": 6.317, "c": 10.209}, "sites": [["Mg", "1a", 0, 0, 0], ["Mg", "2h", "1/3", "2/3", 0.2482], ["Mg", "3j", 0.5007, 0.4993, 0], ["Mg", "3k", 0.4993, 0.5007, 0.5], ["Mg", "6n", 0.8353, 0.1647, 0.2546], ["Cr", "1b", 0, 0, 0.5]], "relaxed_in": "r²SCAN", "starting_structure": "a calculated one from the Alexandria database"}, "values": {"formation_energy_with_its_atom_put_in_its_element_eV": 0.78, "the_same_with_no_atom_moved_eV": 0.8, "element_as": "hcp Mg (space group P6_3/mmc)", "change_of_net_moment_muB": 0.1}, "ground_state": {"method": "r²SCAN", "program": "dft", "energy_above_hull_meV_per_atom": 34, "magnetic_order": "antiferromagnetic"}, "notes_on_the_results": {"notes": ["Of the sites that DFT relaxed, the cheapest is Mg2.", "Relaxing moves the nearest atoms: 12 Mg by 0.03 Å inwards on average.", "A learned potential (PET-OMat) gave DFT its first guesses, and found no other low minimum by pushing the atoms around this vacancy. Also relaxed: Mg1, 0.10 eV higher (its largest move is Cr's 0.03 Å); Mg3, 0.11 eV higher (its largest move is Mg's 0.05 Å); another Mg3, 0.12 eV higher (its largest move is Mg's 0.05 Å); Mg5, 0.16 eV higher; another Mg5, 0.16 eV higher; Mg4, 0.18 eV higher; another Mg4, 0.23 eV higher. Part of that comparison is only on the relaxation's coarser k-points.", "The crystal lies above a mixture that has elemental Mg, so Mg's chemical potential in it may be above the element's, which would raise the energy by as much.", "The remaining notes are on the crystal's structure and ground state.", "A non-collinear magnetic order, of which none was calculated, is likely to be lower.", "In its magnetic order, a distortion strains the crystal by up to 0.2%, which is averaged out in the structure that is given."]}, "run_times": {"this_property": ["The learned potential PET-OMat, relaxations of a supercell with a vacancy (63 atoms, 8 defect positions): 80 s on 16 vCPUs (AMD EPYC).", "r²SCAN relaxation in a fixed cell, 9 runs (16 k-points, spin-polarised, 3 steps): from 64 s to 3.2 min (both of those: 63 atoms) on 16 vCPUs, summing to 15 min.", "r²SCAN single point, 14 runs (spin-polarised): from 46 s (32 atoms, 32 k-points) to 8.6 min (63 atoms, 5×5×5 k-mesh) on 16 vCPUs, summing to 46 min.", "Together these used 17 vCPU-hours.", "Its runs, timed or not, include those on the perfect crystal, but not any shared ones behind its element's energy."]}}